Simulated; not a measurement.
{"formula": "CuMnHfSe4", "space_group": "Imma", "property": "magnetic ground state among collinear orders", "method": {"name": "r²SCAN", "program": "dft", "known_error": "On metals of V to Ni other than oxides and halides in our tests, it told rightly whether a magnet has a net moment or is an antiferromagnet in 82 of 96, made strong magnets' net moments 14% too large on average, and gave moments to 13 of 22 that have no magnetic order. Its competing phases and elements may have used any of our builds. Put on one zero, their energies agreed within 0.13 meV per atom in nine of ten, but about one magnetic run in fifty ended in another state."}, "notes": ["The moments are spins alone, and a site's is that within a sphere whose radius is about 0.4 of its atom's shortest bond.", "A label such as Se2 counts that element's sites, in the structure's order.", "The values with spin–orbit coupling rest on a further run, with no atom moved and the spins started along c. All the others leave it out.", "The polarisation is averaged over about 0.1 eV.", "Moments that are too large can reverse the polarisation's sign, as they do in iron.", "In our tests r²SCAN made most magnetic metals' net moments too large, a few by over half. A weak moment can be several times too large, and even a large one may not be real.", "Without a U, r²SCAN can turn an insulating sulfide or selenide with moments into a metal, as r²SCAN did GaV₄S₈ in our tests, though most such metals had no gap in HSE06 either."], "caution": "Some of these results are doubtful; see the notes after them.", "structure": {"cell": {"a": 7.581, "b": 7.627, "c": 10.73}, "sites": [["Cu", "4e", 0, 0.25, 0.6181], ["Mn", "4a", 0, 0, 0], ["Hf", "4c", 0.25, 0.25, 0.25], ["Se", "8h", 0, 0.004, 0.2469], ["Se", "8i", 0.236, 0.25, 0.0023]], "relaxed_in": "r²SCAN", "starting_structure": "a calculated one, made by putting other elements into a structure from the Materials Project or the Crystallography Open Database and relaxing it with the learned potential PET-OMat"}, "values": {"magnetic_order": "ferromagnetic", "kind_of_order_is_decided_in_this_method": true, "net_moment_μB_per_formula_unit": 4.0, "magnetisation_T": 0.3, "site_moments_μB": {"Cu": -0.1, "Mn": 4.04, "Hf": 0.04, "Se2": -0.06}, "spin_polarisation_at_fermi_level_percent": 96, "with_spin_orbit": {"sizes_of_spin_moments_μB": {"Mn": 4.04}, "net_spin_moment_μB_per_formula_unit": 4.03}, "without_it_on_the_same_k_points": {"sizes_of_spin_moments_μB": {"Mn": 4.04}, "net_spin_moment_μB_per_formula_unit": 4.02}, "list_of_orders": [{"order": "parallel spins", "energy_meV_per_magnetic_atom": 0}, {"order": "spins opposed in all of the Mn–Mn pairs at 3.81 Å and all at 6.57 Å", "energy_meV_per_magnetic_atom": 36}, {"order": "spins opposed in all of the Mn–Mn pairs at 3.81 Å and half at 6.57 Å", "energy_meV_per_magnetic_atom": 73}, {"order": "spins opposed in none of the Mn–Mn pairs at 3.81 Å and half at 6.57 Å", "energy_meV_per_magnetic_atom": 73}]}, "ground_state": {"method": "r²SCAN", "program": "dft", "energy_above_hull_meV_per_atom": 22}, "notes_on_the_results": {"notes": ["By their coarse meshes of k-points, the list's energies can be several meV off.", "This is the lowest state found from eight collinear starts. The list's distances and energies, per Mn, are from rougher runs with fewer k-points, on the structure relaxed from parallel spins. With the two compared states relaxed and with the full k-points, the best other state lies 29 meV per Mn higher. The list leaves out further states, from +77 up.", "The minority spin has a gap of 0.18 eV, with the Fermi level within 0.05 eV of its lower edge."]}}